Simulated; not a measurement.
{"formula": "TaPtCu", "space_group": "P-6m2", "property": "optical response and colour of a metal", "method": {"name": "r²SCAN", "program": "dft", "known_error": "In our tests on 21 metals, its reflectance near 633 nm missed the measured one by 4 percentage points in the median, but by 19 to 28 in copper, TiN and AuAl₂, and in an earlier test by 38 in VN."}, "notes": ["The spectrum is that of independent particles, without local fields or spin–orbit coupling. The free electrons' damping isn't calculated, but taken as 0.1 eV. The transitions between bands are smeared by 0.1 eV, and their lifetimes, which would smooth peaks and dips, are left out.", "A reflectance is a flat surface's at normal incidence, and the colour is that of its mirror reflection in daylight. They and ε are means over polarisations. The film is free-standing and has that mean ε, and the sunlight is AM1.5G. The sphere is far smaller than the wavelength, and a value for a range is a mean over photon energy.", "r²SCAN puts the filled d bands of Cu too high, so any transitions from them begin too low, in a true metal by some tenths of an eV.", "The lowest plasmon is taken as the first energy at which ε₁ rises through zero with an ε₂ under 2, or under 5 if that zero is sharp. The strongest peak of energy loss can lie far higher. Over 8 eV ε₁ often grazes zero, so the plasmon can be many eV wide, and another zero could have counted. Its energy hasn't been tested against measurement."], "values": {"unscreened_plasma_energy_of_free_electrons_eV": 6.12, "least_unscreened_plasma_energy_over_polarisations_eV": 5.46, "polarisation_of_plasmon_and_onset": "along c", "lowest_plasmon_eV": 14.17, "interband_onset_eV": null, "reflectance_percent": {"450 nm": 54, "550 nm": 52, "633 nm": 48, "650 nm": 48}, "permittivity_at_633_nm": {"ε1": 9.3, "ε2": 17}, "interband_ε2": {"0.5 eV": 37, "0.75 eV": 25, "1 eV": 18, "1.25 eV": 17, "1.5 eV": 13, "2 eV": 17, "3 eV": 28, "5 eV": 9.7}, "colour_CIELAB": {"L*": 77, "a*": -2, "b*": -4, "C*": 5}, "sunlight_absorbed_by_an_opaque_piece_percent": 42, "daylight_through_a_10_nm_film_percent": 20, "width_of_hyperbolic_range_eV": 0.0, "absorption_of_a_small_sphere_in_water_um2_per_um3": {"400 to 700 nm": 9.2, "700 to 1350 nm": 6.9}, "mean_interband_ε2_from_800_to_2500_nm": 21}, "structure": {"cell": {"a": 4.338, "c": 2.72}, "sites": [["Ta", "1a", 0, 0, 0], ["Pt", "1d", "1/3", "2/3", 0.5], ["Cu", "1f", "2/3", "1/3", 0.5]], "relaxed_in": "r²SCAN", "starting_structure": "a calculated one from the Alexandria database"}, "ground_state": {"method": "r²SCAN", "program": "dft", "energy_above_hull_meV_per_atom": 50, "magnetic_order": "none"}, "notes_on_the_results": {"notes": ["The free electrons' plasma energy is 6.12 eV (5.5 across c and 7.3 along c). The plasmon is given for light polarised along c, where the crystal conducts best. That polarisation's ε₁ first rises through zero at 1.97 eV, but with an ε₂ of 17 that is too damped to count as a plasmon. The lowest zero that is sharp, or has little loss, is the plasmon at 14.17 eV.", "Up to 8 eV, the mean ε₂ of the transitions between bands has local peaks of 30 at 2.9 eV and 9.0 at 6.0 eV. For light polarised along c, the ε₂ of the transitions between bands is already over 1 at 0.3 eV, the lowest energy that is looked at, so no onset is given. A clear window, in which it stays under 1 just above the plasmon, is looked for only where the plasmon lies under 5 eV.", "At 633 nm, by axis, ε is 14 + 17i across c and −0.49 + 17i along c. Depending on the polarisation, it reflects 46% across c and 51% along c, a contrast of 5 points.", "Between 0.5 and 5 eV, a small sphere of it in water absorbs with its most prominent peak at 1.32 eV, where its cross-section for each volume is 9.5 μm² per μm³ and ε is −0.74 + 11i for the polarisation that absorbs most. By 5 eV that cross-section has risen further, to 53. The sphere's plasmon needs ε₁ near −3.5 and a small ε₂.", "From 1.34 eV to 1.97 eV, ε₁ is negative for one polarisation and positive for another, and that is the widest of several such stretches. But to count as hyperbolic it has to be larger in size than ε₂ in both, and no such range is 0.05 eV wide. Within that stretch it comes nearest at 1.48 eV, where ε is 5.5 + 9.9i across c and −12 + 23i along c."]}, "run_times": {"this_property": ["r²SCAN single point with independent-particle optics (3 atoms, 1,600 k-points, 51 bands, k·p interpolation between the k-points): 57 s on 4 vCPUs (Intel Xeon)."]}}